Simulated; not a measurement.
{"formula": "Nb2RhTe4", "space_group": "C2/m", "property": "plasma frequency and Fermi velocity", "method": {"name": "r²SCAN", "program": "The DFT code and BoltzTraP2 26.3.1", "known_error": "In our tests on 28 metals, its plasma frequencies missed the measured ones by 13% in the median and were mostly too high, most of all in the magnets Fe and FeSn, at 1.7 and 2.6 times the measured."}, "notes": ["BoltzTraP2 interpolated the bands from 952 irreducible k-points. The sums over the Fermi surface are at 300 K, without spin–orbit coupling. The plasma frequency is Drude's, unscreened. All electrons are taken to have one mean free path λ, which isn't calculated. Correlations that make electrons heavier are left out."], "structure": {"cell": {"a": 14.317, "b": 3.742, "c": 6.79, "beta": 116.13}, "sites": [["Rh", "2a", 0, 0, 0], ["Nb", "4i", 0.2573, 0, 0.3258], ["Te", "4i", 0.0962, 0, 0.439], ["Te", "4i", 0.3633, 0, 0.0231]], "relaxed_in": "r²SCAN", "starting_structure": "a calculated one from the Alexandria database"}, "values": {"plasma_frequency_eV": 2.39, "rms_fermi_velocity_1e5_m_per_s": 3.46, "resistivity_times_mean_free_path_1e-16_ohm_m2": 31.0, "lowest_plasma_frequency_eV": 2.31, "highest_plasma_frequency_eV": 2.49, "resistivity_times_mean_free_path_along_best_axis_1e-16_ohm_m2": 26.5, "resistivity_times_mean_free_path_along_worst_axis_1e-16_ohm_m2": 34.4}, "ground_state": {"method": "r²SCAN", "program": "dft", "energy_above_hull_meV_per_atom": 60, "magnetic_order": "none"}, "notes_on_the_results": {"notes": ["The plasma frequency is 2.49 eV at 22° from the normal to the ab plane, 2.37 along b and 2.31 at 2° from [10−1], with a root mean square of 2.39. On their own k-mesh, these sums have 0.43 states per eV and atom at the Fermi level.", "The resistivity times λ is 26.5 × 10⁻¹⁶ Ω m² at 3° from the normal to the ab plane, 33.3 at 3° from a and 34.4 along b, with a harmonic mean of 31.0."]}, "run_times": {"this_property": ["r²SCAN single point with band energies, 5 runs (7 atoms, 288 k-points): from 11 s (bands at 138 k-points) to 17 s (bands at 952 k-points) on 16 vCPUs (AMD EPYC), summing to 65 s.", "BoltzTraP2, band interpolation and Boltzmann transport, 3 runs (7 atoms, 6 bands): from 2 s (138 irreducible k-points) to 5 s (952 irreducible k-points) on 4 vCPUs (Intel Xeon), summing to 10 s.", "Together these used 18 vCPU-minutes."]}}